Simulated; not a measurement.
{"formula": "Fe7O4(PO4)4", "space_group": "P-1", "property": "Bader charges", "method": {"name": "r²SCAN+U (U = 2.5 eV on Fe), with Bader's analysis of the density", "program": "our DFT code", "known_error": "In our tests on over 100 crystals, our DFT code's and VASP's mean charges of an element differed by 0.01 e in the median, and by about 0.3 e at most, in perchlorates, where our DFT code's match a calculation with all the electrons."}, "notes": ["Sites are numbered by element in the order of the structure's list, and are given only where an element's atoms differ by 0.05 e or more.", "A Bader charge is not an oxidation state: in a salt it's usually smaller, and in an alloy it also counts how the atoms share the space.", "Our own script averages the atoms' charges, and gives any maximum of the density on a bond between two like atoms of a non-metal or metalloid to those atoms.", "The remaining notes are on the crystal's structure and ground state.", "In our tests on oxides, the gap in r²SCAN with a U missed measured ones by 0.5 eV on average, and was about as often too wide as too narrow.", "r²SCAN+U can choose the wrong magnetic order, or give one to a crystal that really has none."], "values": {"mean_charges_e": {"Fe": 1.93, "P": 3.91, "O": -1.46}, "charges_of_unlike_sites_e": {"Fe1": 2.0, "Fe2": 1.62, "Fe3": 1.98, "Fe4": 1.94, "Fe5": 2.0, "O1": -1.27, "O2": -1.52, "O3": -1.52, "O4": -1.5, "O5": -1.51, "O6": -1.51, "O7": -1.52, "O8": -1.51, "O9": -1.5, "O10": -1.18}, "mean_basin_volumes_Å3": {"Fe": 8.0, "P": 2.7, "O": 14.3}}, "structure": {"cell": {"a": 7.241, "b": 7.344, "c": 7.512, "alpha": 90.36, "beta": 91.29, "gamma": 117.91}, "sites": [["Fe", "1a", 0, 0, 0], ["Fe", "1c", 0, 0.5, 0], ["Fe", "1f", 0.5, 0, 0.5], ["Fe", "2i", 0.2407, 0.753, 0.7588], ["Fe", "2i", 0.2815, 0.2687, 0.2757], ["P", "2i", 0.0051, 0.2486, 0.627], ["P", "2i", 0.4883, 0.2522, 0.8752], ["O", "2i", -0.0056, 0.7552, 0.8663], ["O", "2i", 0.0695, 0.4416, 0.7472], ["O", "2i", 0.0606, 0.9361, 0.2489], ["O", "2i", 0.1822, 0.2797, 0.5086], ["O", "2i", 0.1893, 0.79, 0.4895], ["O", "2i", 0.3073, 0.1909, 0.0046], ["O", "2i", 0.3183, 0.7246, 0.015], ["O", "2i", 0.4132, 0.0732, 0.7385], ["O", "2i", 0.4592, 0.5513, 0.221], ["O", "2i", 0.4956, 0.2089, 0.3473]], "relaxed_in": "r²SCAN+U (U = 2.5 eV on Fe)", "starting_structure": "a calculated one from the Materials Project"}, "ground_state": {"method": "r²SCAN+U", "program": "our DFT code", "energy_above_hull_meV_per_atom": 16, "magnetic_order": "ferrimagnetic"}, "run_times": {"this_property": ["Our DFT code, r²SCAN+U single point with Bader charges (31 atoms, 120 k-points, spin-polarised): 2.0 min on 16 vCPUs (AMD EPYC)."]}}